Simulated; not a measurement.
{"formula": "BaCaZnO3", "space_group": "Cmcm", "property": "refractive index and optical absorption", "method": {"name": "r²SCAN by independent particles, moved to HSE06's gap, without excitons, local fields, phonons or spin–orbit coupling", "program": "dft", "known_error": "In our tests on 54 crystals with direct gaps over 1.2 eV, it missed the refractive index measured below the gap by 3% on average, while Abbe numbers were about a quarter too high, and absorption near the edge was often only half the measured."}, "notes": ["The remaining notes are on the crystal's structure and ground state.", "The gap in r²SCAN is typically 20 to 30% too narrow, by our tests."], "values": {"refractive_index_at_long_wavelengths": 1.89, "electronic_permittivity": 3.58, "refractive_index_at_589_nm": 1.93, "refractive_index_at_589_nm_by_polarisation": {"along a": 1.95, "along b": 1.93, "along c": 1.91}, "birefringence_at_long_wavelengths": 0.046, "birefringence_at_589_nm": 0.049, "abbe_number": 33, "onset_of_direct_absorption_at_1_per_μm_eV": 4.4, "onset_above_band_gap_eV": 0.05, "onset_of_direct_absorption_at_10_per_μm_eV": 5.16, "direct_absorption_at_589_nm_per_μm": 0, "efficiency_of_an_ideal_solar_cell_0.5_μm_thick_by_direct_absorption_percent": 0.0}, "structure": {"cell": {"a": 3.517, "b": 11.813, "c": 9.103}, "sites": [["Ba", "4c", 0, 0.254, 0.25], ["Ca", "4a", 0, 0, 0], ["Zn", "4c", 0, 0.5268, 0.25], ["O", "4c", 0, 0.9373, 0.25], ["O", "8f", 0, 0.3779, 0.5789]], "relaxed_in": "r²SCAN", "starting_structure": "a calculated one from the Alexandria database"}, "ground_state": {"method": "r²SCAN", "program": "dft", "energy_above_hull_meV_per_atom": 86, "magnetic_order": "none"}, "notes_on_the_results": {"notes": ["Every transition is moved up by 1.00 eV, which makes the least direct gap 4.36 eV, as in HSE06. That is also its band gap.", "The transition across r²SCAN's least direct gap, at Γ, is allowed: its Kane energy 2|p|²/m is 1.58 eV, as a mean over polarisations (0.00 along a, 0.00 along b and 4.7 along c). Another strong transition lies only 0.07 eV higher, and isn't counted.", "Some polarisation reaches 1 per μm at 4.37 eV, and at 4.47 eV all of them do, a spread of 0.10 eV. By axis, it is first reached at 4.41 eV along a, 4.47 eV along b and 4.37 eV along c.", "Up to 11 eV, the mean ε₂, smoothed by 0.1 eV, has peaks of 5.1 at 7.7 eV and 3.9 at 9.7 eV.", "The onsets share the error of HSE06's gap. In our tests on crystals other than halides to which it gave 4 to 6 eV, HSE06 missed 14 measured band gaps by 0.4 eV on average, nearly always too narrow, and 28 edges of absorption by as much, either way."]}, "run_times": {"this_property": ["HSE06 single point with band energies (12 atoms, 24 k-points, bands at 4 k-points): 15 s on 16 vCPUs (AMD EPYC).", "r²SCAN single point with independent-particle optics (12 atoms, 96 k-points, 110 bands, k·p interpolation between the k-points): 47 s on 4 vCPUs (AMD EPYC).", "r²SCAN single point with independent-particle optics (12 atoms, 96 k-points, 1 k-point for the optics, 41 empty bands): 19 s on 4 vCPUs (AMD EPYC).", "Together these used 8.4 vCPU-minutes."]}}